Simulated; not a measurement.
{"formula": "MoSe2", "space_group": "P6_3/mmc", "property": "point defect", "of": {"defect": "F on Se's site"}, "method": {"name": "r²SCAN+rVV10 supercell at one k-point, searched from several starting structures in PBEsol, corrected for its size, and set against HSE06's band edges", "program": "VASP 6.6.1, with our DFT code for the band edges and the permittivity, and pydefect 0.10.1 for the correction", "known_error": "Twenty donors' levels were 0.15 eV from measured ones on average, but the seven deeper than 0.1 eV were 0.4 off and the worst 1.4; formation energies were 0.5 eV off for Schottky and Frenkel pairs, nearly all in halides, and a like calculation of neutral oxygen vacancies was 0.8 eV off."}, "notes": ["Charges from +1 to −1 were calculated, in a supercell of 54 atoms whose images lie 9.9 Å apart. There, at one mean-value k-point, away from Γ, VASP relaxed nine defect structures with PBEsol, and then, with r²SCAN+rVV10, the best at each charge that the defect held. A relaxation stops, often at its first step in the second functional, once it is predicted to gain under 4 meV more in the first or 8 meV in the second, and that gain is counted. One that runs out of steps may have up to 50 meV left. The size correction (after Kumagai and Oba) uses a static permittivity of 6.5 to 16.3 by axis.", "F₂ is taken as no richer than at 1000 K and 1 bar, and all else is at 0 K.", "The remaining notes are on the crystal's structure and ground state.", "A real form can lie above another if it is made at high pressure or temperature. DFT can also misrank two forms, as r²SCAN puts rutile above anatase, and hcp Co above bcc."], "caution": "Some of these results are doubtful; see the notes after them.", "structure": {"cell": {"a": 3.309, "c": 13.224}, "sites": [["Mo", "2b", 0, 0, 0.25], ["Se", "4f", "1/3", "2/3", 0.1248]], "relaxed_in": "r²SCAN+rVV10", "starting_structure": "a calculated one from the Materials Project"}, "values": {"host_band_gap_eV": 1.48, "stable_charges": [1, 0, -1], "transition_levels": [{"charges": "+1/0", "above_valence_band_eV": 0.63, "below_conduction_band_eV": 0.84}, {"charges": "0/-1", "above_valence_band_eV": 1.42, "below_conduction_band_eV": 0.05}], "formation_energy_with_fermi_level_at_valence_band_top_eV": {"+1": 0.86, "0": 1.49, "-1": 2.92}, "formation_energy_with_fermi_level_in_mid_gap_eV": 1.49, "growth_for_these_energies": {"favours_the_defect": "most", "chemical_potentials_from_elements_at_0_K_eV": {"F": -3.47, "Se": -1.12}, "in_equilibrium_with": ["elemental Mo", "solid MoF₃ from the Materials Project"]}, "unpaired_electrons": {"+1": 0, "0": 1, "-1": 0}, "capture_of_a_carrier": {"charge_before": 1, "captures": "electron", "zero_phonon_line_eV": 0.84, "relaxation_energy_eV": 0.29, "mean_phonon_energy_meV": 22, "huang_rhys_factor": 13.1, "classical_barrier_to_nonradiative_capture_eV": 0.26, "emission_peak_if_radiative_eV": 0.55, "emission_width_at_300_K_eV": 0.3}}, "ground_state": {"method": "r²SCAN+rVV10", "program": "our DFT code", "energy_above_hull_meV_per_atom": 6, "magnetic_order": "none"}, "notes_on_the_results": {"notes": ["The perfect crystal gains by a distortion that a defect or a carrier set off in another calculation, so it is probably unstable at 0 K, and these numbers are for the undistorted form.", "Aligned by the mean electrostatic potential, HSE06's valence-band top lies 0.22 eV below r²SCAN+rVV10's, and its conduction-band bottom 0.20 eV above r²SCAN+rVV10's, whose gap is 1.05 eV with the supercell's settings. Unless it is said below, a deep level stays put while those edges move, so its depth changes by that edge's shift.", "At a charge of +1, it has 3 Mo at 2.23 Å, where Se had 3 Mo at 2.53 Å, and lies 0.5 Å off the site. At a charge of 0, with one unpaired electron and 76% of the atoms' spin on one Mo, it has 2 Mo at 2.16 Å, where Se had 3 Mo at 2.53 Å, and lies 0.5 Å off the site. At a charge of −1, it has 2 Mo at 2.16 Å, where Se had 3 Mo at 2.53 Å, and lies 0.6 Å off the site.", "At a charge of +1 the defect can capture an electron from the conduction-band bottom, which frees 0.84 eV. The atoms then move, by 3.1 amu^½ Å in mass-weighted distance, and give 0.29 eV to phonons, so the emission peaks at 0.55 eV. By the forces that set off that motion, the phonons' mean energy is 22 meV, and so the Huang–Rhys factor is 13. That makes the band 0.19 eV wide at half its height in the cold, and 0.30 eV at 300 K. The two states' parabolas cross 0.26 eV up, which is the classical barrier to capture without light. Any error in HSE06's gap passes into these energies. Stiff modes rule the phonons' mean energy, so the Huang–Rhys factor is a lower bound. In our tests in GaN, this method's emission peaks were 0.15 to 0.9 eV too low.", "The level (0/−1) lies inside r²SCAN's own conduction band, and would leave the gap if it moved with that edge to HSE06's. The level (0/−1) lies so near the conduction-band bottom that the charge −1 may not be stable. Only the nearest neighbours are listed, so longer bonds may be left out.", "The remaining notes are on the crystal's structure and ground state.", "The crystal lies 6 meV per atom above another structure of this formula, one from the Materials Project in space group R3m.", "At its size, the gap in r²SCAN+rVV10 is typically 20 to 40% too narrow, by our tests, and can be under half the real one."]}, "run_times": {"this_property": ["Our DFT code, r²SCAN single point, 2 runs (6 atoms): 4 s (98 k-points) and 5 s (363 k-points) on 4 vCPUs (Intel Xeon).", "Our DFT code, r²SCAN single point with band energies, 4 runs (6 atoms): from 3 s (98 k-points, bands at 22 k-points) to 7 s (98 k-points, bands at 70 k-points) on 4 vCPUs, summing to 19 s.", "Our DFT code, HSE06 single point with band energies (6 atoms, 128 k-points, bands at 3 k-points): 32 s on 16 vCPUs (AMD EPYC).", "Our DFT code, r²SCAN DFPT Γ-point phonons, permittivity and Born charges with their ground state (6 atoms, 128 k-points, 128-point k-mesh for the density and further k-points of its own for the field's response): 53 s on 4 vCPUs (AMD EPYC).", "pydefect, finite-size charge corrections, 9 runs: 2 to 3 s each on 4 vCPUs (AMD EPYC), summing to 21 s.", "Its runs, timed or not, include those on the perfect crystal, and any on an element, but not those behind its hull of competing phases."]}}